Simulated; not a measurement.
{"formula": "Hf2PtZn", "space_group": "P4/mmm", "property": "orbital make-up of the electronic states", "method": {"name": "r²SCAN, with Löwdin's projections of the states", "program": "our DFT code", "known_error": "In our tests on 61 crystals, our DFT code and VASP agreed within 0.05 eV on a centre and 1 point on a share nine times in ten, but another choice of orbitals often changes a share by 10 to 60% of itself, and typically moves a centre by 0.1 eV, or by 0.3 for an early metal's d and 0.7 for a metal's p."}, "notes": ["Our DFT code projects the states on free atoms' orbitals, made orthogonal by Löwdin's method, and our own script averages over energy, so counts and shares are approximate.", "A shell's centre is the mean energy of the middle 80% of its filled states, over all its element's atoms, and its marks are the means around their 10% and 90% points. Its count includes its share of the bonds, so a formally empty shell has one too.", "In our tests against measurement (in arXiv:1505.05245 and arXiv:2007.11150), r²SCAN put the d states of Zn and Cd 1.6 to 3.2 eV too high.", "Energies are from the Fermi level, and states are counted down to −12 eV, or −17 for Hf 5d and Zn 3d. A shell may have gaps between its marks, so its centre is a mean and needn't be a level. Weight in a distant band can pull a mark far out, and the centre too.", "Densities of states are of both spins, and are converged to about 5%, except beside narrow peaks and in dips. Those at the Fermi level are averaged over about 0.1 eV, so beside a steep edge they take in its tail.", "The rest of the states lies in shells that aren't named, such as most elements' outer s, or in no orbital, as between the atoms. Most metals' empty p shells aren't projected on, so their neighbours' counts and shares take in part of that weight.", "These states are calculated without spin–orbit coupling, which would split Hf 5d and Pt 5d."], "structure": {"cell": {"a": 3.364, "c": 6.329}, "sites": [["Hf", "2g", 0, 0, 0.2493], ["Pt", "1c", 0.5, 0.5, 0], ["Zn", "1d", 0.5, 0.5, 0.5]], "relaxed_in": "r²SCAN", "starting_structure": "a calculated one from the Alexandria database"}, "values": {"filled_shells": {"Hf 5d": {"electrons_per_atom": 3.2, "centre_eV": -2.77, "lower_mark_eV": -6.0, "upper_mark_eV": -0.4}, "Pt 5d": {"electrons_per_atom": 8.9, "centre_eV": -4.34, "lower_mark_eV": -5.5, "upper_mark_eV": -2.4}, "Zn 3d": {"electrons_per_atom": 9.9, "centre_eV": -7.7, "lower_mark_eV": -7.8, "upper_mark_eV": -7.5}}, "states_at_the_fermi_level_per_eV_per_atom": 0.66, "mean_states_per_eV_per_atom_in_ranges_from_the_fermi_level": {"−1.5 to 0 eV": 0.57, "−0.3 to 0 eV": 0.58, "0 to 0.3 eV": 0.74, "0 to 1.5 eV": 0.87}, "shares_at_the_fermi_level_percent": {"Hf 5d": 70, "Pt 5d": 13, "the rest": 16}, "states_at_the_fermi_level_per_eV_per_atom_of_its_element": {"Hf 5d": 0.93, "Pt 5d": 0.35, "Zn 3d": 0.013}}, "ground_state": {"method": "r²SCAN", "program": "our DFT code", "energy_above_hull_meV_per_atom": 109, "magnetic_order": "none"}, "notes_on_the_results": {"notes": ["Within 1.5 eV of the Fermi level the density of states, per eV and atom and averaged over about 0.1 eV, is highest (1.04) at +0.95 eV. Within 1.5 eV of the Fermi level it is lowest (0.45) at −0.40 eV."]}, "run_times": {"this_property": ["Our DFT code, r²SCAN single point with density of states (4 atoms, 726 k-points, 4,400-point k-mesh for the density of states): 39 s on 4 vCPUs (Intel Xeon)."]}}